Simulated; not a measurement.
{"formula": "Mg2PN3", "space_group": "Cmc2_1", "property": "large polarons", "method": {"name": "r²SCAN, by Fröhlich's model and Feynman's solution of it, from the band masses, the Born charges and the vibrations at Γ", "program": "dft", "known_error": "In our tests on six simple semiconductors and halides, the electrons' coupling lay within 20% of the value that follows from measurements in five (listed by Devreese, arXiv:cond-mat/0004497) and was half of it in CuCl (whose measured phonon we took from memory), and holes, edges of d or f bands and compounds of Pb, Bi or Po weren't tested."}, "notes": ["Masses are in electron masses, at the polar phonons' energy from each band edge, and α is the Fröhlich coupling. The model leaves out short-range forces, which can trap a carrier whatever its α.", "Here k is in the reciprocal vectors of the cell that is given.", "The remaining notes are on the crystal's structure and ground state.", "The gap in r²SCAN is typically 20 to 30% too narrow, by our tests."], "structure": {"cell": {"a": 9.724, "b": 5.653, "c": 4.707}, "sites": [["Mg", "8b", 0.1633, 0.1662, 0], ["P", "4a", 0, 0.338, 0.4778], ["N", "4a", 0, 0.3901, 0.1233], ["N", "8b", 0.1405, 0.1969, 0.5496]], "relaxed_in": "r²SCAN", "starting_structure": "a calculated one from the Materials Project"}, "values": {"electron_frohlich_coupling": 1.11, "electron_polaron_binding_meV": 104, "electron_polaron_mass_m_e": 0.49, "hole_frohlich_coupling": 2.1, "hole_polaron_binding_meV": 200, "hole_polaron_mass_m_e": 2.2, "mean_longitudinal_polar_phonon_meV": 92}, "ground_state": {"method": "r²SCAN", "program": "dft", "energy_above_hull_meV_per_atom": 0, "magnetic_order": "none"}, "notes_on_the_results": {"notes": ["ε∞ is 3.97 and ε₀ is 9.28, and 1/ε∞ − 1/ε₀, as a mean over directions, is 0.141. The longitudinal polar modes that screen most lie between 43 and 136 meV. One mean stands for them only roughly.", "Electrons, at Γ: the conductivity mass is 0.40, and α uses ⟨√m⟩² = 0.40. Summed over the polar modes, α is 1.11, and with a mean phonon of 92 meV the length √(ħ/2mω) is 10.2 Å. The polaron is bound by 104 meV, and its mass is 0.49.", "Holes, at a point near k = (0, 0, 0.48): the conductivity mass is 1.4, and α uses ⟨√m⟩² = 1.5, over 2 bands. Summed over the polar modes, α is 2.10, and with a mean phonon of 93 meV the length √(ħ/2mω) is 5.3 Å. That is only a few atomic spacings, so the model's values are rough, and the carrier may well trap itself and hop. The polaron is bound by 200 meV, and its mass is 2.2. The bands' mixing, which is left out, would make the polaron heavier. By direction and band, the masses run from about 0.55 to 2.9 or more, so one mass stands for them only roughly."]}, "run_times": {"this_property": ["r²SCAN DFPT Γ-point phonons, permittivity and Born charges with their ground state (12 atoms, 72 k-points, 288-point k-mesh for the field's response in a reduced basis): 3.3 min on 16 vCPUs (AMD EPYC).", "r²SCAN single point with band energies, 3 runs (12 atoms, 72 k-points): from 13 s (bands at 56 k-points) to 18 s (bands at 106 k-points) on 4 vCPUs, summing to 44 s.", "Together these used 56 vCPU-minutes."]}}